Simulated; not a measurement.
{"formula": "Y12Co5Ga", "space_group": "Immm", "property": "magnetic ground state among collinear orders", "method": {"name": "r²SCAN", "program": "dft", "known_error": "On metals of V to Ni other than oxides and halides in our tests, it told rightly whether a magnet has a net moment or is an antiferromagnet in 82 of 96, made strong magnets' net moments 14% too large on average, and gave moments to 13 of 22 that have no magnetic order. Its competing phases and elements may have used any of our builds. Put on one zero, their energies agreed within 0.13 meV per atom in nine of ten, but about one magnetic run in fifty ended in another state."}, "notes": ["The moments are spins alone, and a site's is that within a sphere whose radius is about 0.4 of its atom's shortest bond.", "A label such as Y1 counts that element's sites, in the structure's order.", "r²SCAN puts the magnetic metals Cr, Fe and Co too low in energy beside many of their compounds, so one that has been made can seem unstable, most of all where that element is among its competing phases.", "Plain r²SCAN's moments in the antiferromagnetic metals that we tested were about right where the measured ones are large, but 1 to 2 μB too high where those are about 2 μB or less. Plain r²SCAN also gives moments, small or large, to many metals that have no magnetic order."], "caution": "Some of these results are doubtful; see the notes after them.", "values": {"magnetic_order": "antiferromagnetic", "kind_of_order_is_decided_in_this_method": true, "net_moment_μB_per_formula_unit": 0.0, "site_moments_μB": {"Y1": [0.16, -0.16], "Y2": [0.08, -0.08], "Y3": [0.03, -0.03], "Co1": [1.53, -1.53], "Co2": [1.11, -1.11], "Co3": [1.15, -1.15]}, "list_of_orders": [{"order": "the ground state's order (spins opposed in none of the Co3–Co3 pairs at 2.17 Å, none of the Co1–Co2 pairs at 3.63 Å, none of the Co2–Co3 pairs at 3.99 Å and all of the Co1–Co3 pairs at 4.83 Å)", "energy_meV_per_magnetic_atom": -17.3}, {"order": "spins opposed in none of the Co3–Co3 pairs at 2.17 Å, none of the Co1–Co2 pairs at 3.63 Å, all of the Co2–Co3 pairs at 3.99 Å and all of the Co1–Co3 pairs at 4.83 Å", "energy_meV_per_magnetic_atom": -4.0}, {"order": "parallel spins on Co1, Co2 and Co3", "energy_meV_per_magnetic_atom": 0}, {"order": "spins opposed in all of the Co3–Co3 pairs at 2.17 Å, none of the Co1–Co2 pairs at 3.63 Å, all of the Co2–Co3 pairs at 3.99 Å and half of the Co1–Co3 pairs at 4.83 Å (0.2 to 1.5 μB on Co)", "energy_meV_per_magnetic_atom": 6.4}]}, "structure": {"cell": {"a": 9.407, "b": 9.515, "c": 9.836}, "sites": [["Y", "8l", 0, 0.1951, 0.2201], ["Y", "8m", 0.2981, 0, 0.3182], ["Y", "8n", 0.285, 0.1819, 0], ["Co", "2a", 0, 0, 0], ["Co", "4g", 0, 0.3813, 0], ["Co", "4j", 0.5, 0, 0.1094], ["Ga", "2c", 0.5, 0.5, 0]], "relaxed_in": "r²SCAN", "starting_structure": "a calculated one from the Alexandria database"}, "ground_state": {"method": "r²SCAN", "program": "dft", "energy_above_hull_meV_per_atom": 8}, "notes_on_the_results": {"notes": ["By their coarse meshes of k-points, the list's energies can be several meV off.", "Spins are parallel out to 4.00 Å, and opposed in all of the Co1–Co3 pairs at 4.83 Å and in none of the Co1–Co2 pairs at 5.89 Å. The spins form alternating (100) layers, 4.7 Å apart.", "This is the lowest state found from 23 collinear starts. The list's distances and energies, per Co, are from rougher runs with fewer k-points, on the structure relaxed from parallel spins. With the two compared states relaxed and with the full k-points, this state lies 18.4 meV per Co below the state whose large Co spins are parallel. The list leaves out further states, from +9.8 up."]}}